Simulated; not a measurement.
{"series": "Ions by the loss of H from MCpH3, in the gas", "what_changes": "the central atom, M", "about": "These values are gathered from the members' own records, and the series may have further members that aren't given here. A pair of members is compared in the methods that have both. The methods disagree on it if two put it in opposite orders, each by more than any stated margin, and it's otherwise too close to tell if one is within that margin. Signs are counted likewise. A percentage is null where the mean size is within the margin. Agreement between methods doesn't show that they're right.", "quantities": [{"quantity": "the threshold at 0 K of dissociative attachment, with the electron on what is lost, in eV", "methods_and_checks": ["A threshold is the least energy that an electron has to bring for the parts at rest, with no barrier or resonance calculated, and a negative one means that the step gives out energy. Single points in PySCF, in a triple-zeta basis with diffuse functions (quadruple zeta for CCSD(T)), on ωB97X-D3(BJ) structures, with a shared spin–orbit shift and, unless the value is vertical, zero-point energy. A member may never have been made. Each ion has the lowest form that any start reached. Other isomers weren't searched for, and may lie lower. Thresholds of attachment aren't checked against measurements."], "members": [{"member": "e⁻ + TiCpH3 → TiCpH2 + H⁻", "ωB97M-V": 1.52, "PBE0-D3(BJ)": 1.66, "r²SCAN-D4": 1.81, "B2GP-PLYP-D3(BJ)": 1.89, "CCSD(T)": 1.76}, {"member": "e⁻ + ZrCpH3 → ZrCpH2 + H⁻", "ωB97M-V": 2.33, "PBE0-D3(BJ)": 2.39, "r²SCAN-D4": 2.34, "B2GP-PLYP-D3(BJ)": 2.53, "CCSD(T)": 2.39}, {"member": "e⁻ + HfCpH3 → HfCpH2 + H⁻", "ωB97M-V": 2.62, "PBE0-D3(BJ)": 2.64, "r²SCAN-D4": 2.57, "B2GP-PLYP-D3(BJ)": 2.79, "CCSD(T)": 2.64}, {"member": "e⁻ + SiCpH3 → SiCpH2 + H⁻", "ωB97M-V": 3.16, "PBE0-D3(BJ)": 3.09, "r²SCAN-D4": 3.0, "B2GP-PLYP-D3(BJ)": 3.31, "CCSD(T)": 3.18}], "agreement": {"margin": 0.05, "all methods": {"on_each_member's_sign": {"agree": 4, "disagree": 0}, "on_each_pair's_order": {"agree": 6, "disagree": 0}}, "PBE0-D3(BJ) against ωB97M-V": {"on_each_member's_sign": {"agree": 4, "disagree": 0}, "on_each_pair's_order": {"agree": 6, "disagree": 0}, "mean_difference": 0.0375, "mean_absolute_difference_as_percent_of_the_mean_size": 3.0, "mean_absolute_difference_in_changes_between_members_as_percent_of_their_mean_size": 12.9}, "r²SCAN-D4 against ωB97M-V": {"on_each_member's_sign": {"agree": 4, "disagree": 0}, "on_each_pair's_order": {"agree": 6, "disagree": 0}, "mean_difference": 0.0225, "mean_absolute_difference_as_percent_of_the_mean_size": 5.3, "mean_absolute_difference_in_changes_between_members_as_percent_of_their_mean_size": 27.1}, "B2GP-PLYP-D3(BJ) against ωB97M-V": {"on_each_member's_sign": {"agree": 4, "disagree": 0}, "on_each_pair's_order": {"agree": 6, "disagree": 0}, "mean_difference": 0.222, "mean_absolute_difference_as_percent_of_the_mean_size": 9.2, "mean_absolute_difference_in_changes_between_members_as_percent_of_their_mean_size": 13.2}, "CCSD(T) against ωB97M-V": {"on_each_member's_sign": {"agree": 4, "disagree": 0}, "on_each_pair's_order": {"agree": 6, "disagree": 0}, "mean_difference": 0.085, "mean_absolute_difference_as_percent_of_the_mean_size": 3.5, "mean_absolute_difference_in_changes_between_members_as_percent_of_their_mean_size": 13.4}}}, {"quantity": "the threshold at 0 K of dissociative ionisation, in eV", "methods_and_checks": ["A threshold is the least energy that an electron has to bring for the parts at rest, with no barrier or resonance calculated, and a negative one means that the step gives out energy. Single points in PySCF, in a triple-zeta basis with diffuse functions (quadruple zeta for CCSD(T)), on ωB97X-D3(BJ) structures, with a shared spin–orbit shift and, unless the value is vertical, zero-point energy. A member may never have been made. Each ion has the lowest form that any start reached. Other isomers weren't searched for, and may lie lower. The check that follows covers only the members that are marked as within it. On 16 measured thresholds of dissociative ionisation (of halomethanes, three hydrides and three carbonyls), ωB97M-V is off by a mean of 0.25 eV (2.1%), which passes the limit of 3% that was set beforehand, as do its trends."], "members": [{"member": "e⁻ + TiCpH3 → TiCpH2⁺ (rearranged) + H + 2 e⁻", "note": "TiCpH2⁺ has 1 new H–H contact at a bonding distance (0.78 Å). So this value isn't comparable with an intact ion's.", "ωB97M-V": 8.64, "PBE0-D3(BJ)": 8.49, "r²SCAN-D4": 8.81, "B2GP-PLYP-D3(BJ)": 8.73, "CCSD(T)": 8.99}, {"member": "e⁻ + ZrCpH3 → ZrCpH2⁺ + H + 2 e⁻", "ωB97M-V": 9.39, "PBE0-D3(BJ)": 9.2, "r²SCAN-D4": 9.3, "B2GP-PLYP-D3(BJ)": 9.3, "CCSD(T)": 9.42}, {"member": "e⁻ + HfCpH3 → HfCpH2⁺ + H + 2 e⁻", "ωB97M-V": 9.7, "PBE0-D3(BJ)": 9.52, "r²SCAN-D4": 9.65, "B2GP-PLYP-D3(BJ)": 9.62, "CCSD(T)": 9.73}, {"member": "e⁻ + SiCpH3 → SiCpH2⁺ (rearranged) + H + 2 e⁻", "note": "SiCpH2⁺ has 1 new Si–C contact at a bonding distance (1.93 Å). So this value isn't comparable with an intact ion's.", "ωB97M-V": 9.92, "PBE0-D3(BJ)": 9.78, "r²SCAN-D4": 9.85, "B2GP-PLYP-D3(BJ)": 9.88, "CCSD(T)": 10.06}], "agreement": {"margin": 0.05, "all methods": {"on_each_member's_sign": {"agree": 4, "disagree": 0}, "on_each_pair's_order": {"agree": 6, "disagree": 0}}, "PBE0-D3(BJ) against ωB97M-V": {"on_each_member's_sign": {"agree": 4, "disagree": 0}, "on_each_pair's_order": {"agree": 6, "disagree": 0}, "mean_difference": -0.165, "mean_absolute_difference_as_percent_of_the_mean_size": 1.8, "mean_absolute_difference_in_changes_between_members_as_percent_of_their_mean_size": 4.3}, "r²SCAN-D4 against ωB97M-V": {"on_each_member's_sign": {"agree": 4, "disagree": 0}, "on_each_pair's_order": {"agree": 6, "disagree": 0}, "mean_difference": -0.01, "mean_absolute_difference_as_percent_of_the_mean_size": 1.0, "mean_absolute_difference_in_changes_between_members_as_percent_of_their_mean_size": 19.3}, "B2GP-PLYP-D3(BJ) against ωB97M-V": {"on_each_member's_sign": {"agree": 4, "disagree": 0}, "on_each_pair's_order": {"agree": 6, "disagree": 0}, "mean_difference": -0.03, "mean_absolute_difference_as_percent_of_the_mean_size": 0.8, "mean_absolute_difference_in_changes_between_members_as_percent_of_their_mean_size": 14.0}, "CCSD(T) against ωB97M-V": {"on_each_member's_sign": {"agree": 4, "disagree": 0}, "on_each_pair's_order": {"agree": 6, "disagree": 0}, "mean_difference": 0.138, "mean_absolute_difference_as_percent_of_the_mean_size": 1.5, "mean_absolute_difference_in_changes_between_members_as_percent_of_their_mean_size": 25.8}}}, {"quantity": "the threshold at 0 K of dissociative attachment, with the electron on what remains, in eV", "methods_and_checks": ["A threshold is the least energy that an electron has to bring for the parts at rest, with no barrier or resonance calculated, and a negative one means that the step gives out energy. Single points in PySCF, in a triple-zeta basis with diffuse functions (quadruple zeta for CCSD(T)), on ωB97X-D3(BJ) structures, with a shared spin–orbit shift and, unless the value is vertical, zero-point energy. A member may never have been made. Each ion has the lowest form that any start reached. Other isomers weren't searched for, and may lie lower. Thresholds of attachment aren't checked against measurements."], "members": [{"member": "e⁻ + TiCpH3 → TiCpH2⁻ + H", "ωB97M-V": 1.3, "PBE0-D3(BJ)": 1.29, "r²SCAN-D4": 1.5, "B2GP-PLYP-D3(BJ)": 1.59, "CCSD(T)": 1.65}, {"member": "e⁻ + ZrCpH3 → ZrCpH2⁻ + H", "ωB97M-V": 2.44, "PBE0-D3(BJ)": 2.25, "r²SCAN-D4": 2.25, "B2GP-PLYP-D3(BJ)": 2.44, "CCSD(T)": 2.42}, {"member": "e⁻ + HfCpH3 → HfCpH2⁻ + H", "note": "The methods disagree on the spin of HfCpH2⁻: the triplet is lower in PBE0-D3(BJ) and r²SCAN-D4, by up to 0.13 eV. The relaxed HfCpH2⁻ is taken as the singlet in every method.", "ωB97M-V": 3.01, "PBE0-D3(BJ)": 2.84, "r²SCAN-D4": 2.86, "B2GP-PLYP-D3(BJ)": 2.87, "CCSD(T)": 2.83}, {"member": "e⁻ + SiCpH3 → SiCpH2⁻ + H", "ωB97M-V": 2.25, "PBE0-D3(BJ)": 2.18, "r²SCAN-D4": 2.21, "B2GP-PLYP-D3(BJ)": 2.29, "CCSD(T)": 2.29}], "agreement": {"margin": 0.05, "all methods": {"on_each_member's_sign": {"agree": 4, "disagree": 0}, "on_each_pair's_order": {"agree": 5, "disagree": 0, "too_close_to_tell": 1}}, "PBE0-D3(BJ) against ωB97M-V": {"on_each_member's_sign": {"agree": 4, "disagree": 0}, "on_each_pair's_order": {"agree": 6, "disagree": 0}, "mean_difference": -0.11, "mean_absolute_difference_as_percent_of_the_mean_size": 4.9, "mean_absolute_difference_in_changes_between_members_as_percent_of_their_mean_size": 12.0}, "r²SCAN-D4 against ωB97M-V": {"on_each_member's_sign": {"agree": 4, "disagree": 0}, "on_each_pair's_order": {"agree": 5, "disagree": 0, "too_close_to_tell": 1}, "mean_difference": -0.045, "mean_absolute_difference_as_percent_of_the_mean_size": 6.4, "mean_absolute_difference_in_changes_between_members_as_percent_of_their_mean_size": 24.1}, "B2GP-PLYP-D3(BJ) against ωB97M-V": {"on_each_member's_sign": {"agree": 4, "disagree": 0}, "on_each_pair's_order": {"agree": 6, "disagree": 0}, "mean_difference": 0.0475, "mean_absolute_difference_as_percent_of_the_mean_size": 5.2, "mean_absolute_difference_in_changes_between_members_as_percent_of_their_mean_size": 25.0}, "CCSD(T) against ωB97M-V": {"on_each_member's_sign": {"agree": 4, "disagree": 0}, "on_each_pair's_order": {"agree": 6, "disagree": 0}, "mean_difference": 0.0475, "mean_absolute_difference_as_percent_of_the_mean_size": 6.6, "mean_absolute_difference_in_changes_between_members_as_percent_of_their_mean_size": 31.0}}}]}